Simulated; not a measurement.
{"formula": "Ba11Nb6S28", "space_group": "P1", "property": "orbital make-up of the electronic states", "method": {"name": "r²SCAN+rVV10, with Löwdin's projections of the states", "program": "our DFT code", "known_error": "In our tests on 61 crystals, our DFT code and VASP agreed within 0.05 eV on a centre and 1 point on a share nine times in ten, but another choice of orbitals often changes a share by 10 to 60% of itself, and typically moves a centre by 0.1 eV, or by 0.3 for an early metal's d and 0.7 for a metal's p."}, "notes": ["Our DFT code projects the states on free atoms' orbitals, made orthogonal by Löwdin's method, and our own script averages over energy, so counts and shares are approximate.", "A shell's centre is the mean energy of the middle 80% of its filled states, over all its element's atoms, and its marks are the means around their 10% and 90% points. Its count includes its share of the bonds, so a formally empty shell has one too.", "Energies are from the valence-band top, and states are counted down to −17 eV. A shell may have gaps between its marks, so its centre is a mean and needn't be a level. Weight in a distant band can pull a mark far out, and the centre too.", "The shares of the highest filled and the lowest empty state are means over any states that are degenerate with them. Those within 0.3 eV can differ, since a flatter band nearby can outweigh that state.", "The rest of the states lies in shells that aren't named, such as most elements' outer s, or in no orbital, as between the atoms. Most metals' empty p shells aren't projected on, so their neighbours' counts and shares take in part of that weight.", "The empty d shell of Ba is projected on for the shares, and not for the counts.", "The d shell of Ba is wide enough to take in part of the neighbours' states, so its weight in the filled states can be too high.", "These states are calculated without spin–orbit coupling, which would split Ba 5p."], "caution": "The crystal's structure or ground state is in some doubt; see the notes after the results.", "structure": {"cell": {"a": 6.812, "b": 12.003, "c": 14.406, "alpha": 97.83, "beta": 100.73, "gamma": 90.82}, "sites": [["Ba", "1a", 0, 0, 0], ["Ba", "1a", 0.0969, 0.6539, 0.0177], ["Ba", "1a", 0.1412, 0.3847, 0.2222], ["Ba", "1a", 0.2425, 0.7427, 0.4054], ["Ba", "1a", 0.3408, 0.4448, 0.609], ["Ba", "1a", 0.418, 0.8092, 0.8014], ["Ba", "1a", 0.512, 0.2163, -0.0015], ["Ba", "1a", 0.6646, 0.8635, 0.2193], ["Ba", "1a", 0.7283, 0.2413, 0.4026], ["Ba", "1a", 0.8513, 0.9389, 0.6201], ["Ba", "1a", 0.9383, 0.3017, 0.7953], ["Nb", "1a", 0.1758, 0.047, 0.2643], ["Nb", "1a", 0.2649, 0.1038, 0.4984], ["Nb", "1a", 0.4151, 0.1164, 0.7305], ["Nb", "1a", 0.6663, 0.5441, 0.2847], ["Nb", "1a", 0.8167, 0.6101, 0.5193], ["Nb", "1a", 0.9018, 0.61, 0.7556], ["S", "1a", 0.1091, 0.6959, 0.6115], ["S", "1a", 0.0833, 0.1897, 0.6085], ["S", "1a", 0.1351, 0.8702, 0.1751], ["S", "1a", 0.1788, 0.3902, 0.0038], ["S", "1a", 0.1881, 0.0657, 0.8214], ["S", "1a", 0.2223, 0.5575, 0.8105], ["S", "1a", 0.2328, 0.2428, 0.3971], ["S", "1a", 0.3454, 0.9464, 0.6067], ["S", "1a", 0.345, 0.1362, 0.1724], ["S", "1a", 0.3941, 0.6281, 0.2104], ["S", "1a", 0.4528, 0.3074, 0.7922], ["S", "1a", 0.4641, 0.9961, 0.3825], ["S", "1a", 0.498, 0.4989, 0.4166], ["S", "1a", 0.5123, 0.9337, 0.0161], ["S", "1a", 0.5867, 0.1775, 0.5947], ["S", "1a", 0.6177, 0.687, 0.6362], ["S", "1a", 0.6391, 0.3682, 0.2031], ["S", "1a", 0.5671, 0.7596, 0.0046], ["S", "1a", 0.7369, 0.5426, 0.8579], ["S", "1a", 0.6951, 0.0545, 0.8178], ["S", "1a", 0.7344, 0.7481, 0.4193], ["S", "1a", 0.8348, 0.449, 0.6222], ["S", "1a", 0.8597, 0.1148, 0.2108], ["S", "1a", 0.9642, 0.2682, 0.0129], ["S", "1a", 0.9129, 0.6278, 0.2196], ["S", "1a", 0.9496, 0.8016, 0.831], ["S", "1a", 0.9826, 0.4918, 0.4129], ["S", "1a", 0.9939, 0.9854, 0.4049]], "relaxed_in": "r²SCAN+rVV10", "starting_structure": "a calculated one from the Materials Project"}, "values": {"filled_shells": {"Ba 5p": {"electrons_per_atom": 6.0, "centre_eV": -12.55, "lower_mark_eV": -13.3, "upper_mark_eV": -11.6}, "Nb 4d": {"electrons_per_atom": 3.8, "centre_eV": null, "lower_mark_eV": null, "upper_mark_eV": -1.7}, "S 3p": {"electrons_per_atom": 4.8, "centre_eV": -2.4, "lower_mark_eV": -4.2, "upper_mark_eV": -0.7}}, "shares_within_0.3_eV_of_the_valence_band_top_percent": {"S 3p": 88, "Ba 5d": 6, "Nb 4d": 3, "the rest": 3}, "shares_within_0.3_eV_of_the_conduction_band_bottom_percent": {"Nb 4d": 51, "S 3p": 35, "Ba 5d": 6, "the rest": 7}, "shares_of_the_highest_filled_state_percent": {"S 3p": 92, "Ba 5d": 3, "Nb 4d": 3, "the rest": 2}, "shares_of_the_lowest_empty_state_percent": {"Nb 4d": 53, "S 3p": 32, "Ba 5d": 6, "the rest": 9}}, "ground_state": {"method": "r²SCAN+rVV10", "program": "our DFT code", "energy_above_hull_meV_per_atom": 0, "magnetic_order": "none"}, "notes_on_the_results": {"notes": ["Part of Nb 4d lies far down, among the s bands, which pull its lower mark down to −9.8 eV, and can pull its centre too, which comes out at −3.74 eV, so neither is given as a value.", "The highest energy at which Ba 5p holds most of the states is −12.24 eV, with no empty range between that and the next filled states.", "The remaining notes are on the crystal's structure and ground state.", "The crystal's relaxation moved far from the starting structure.", "At its size, the gap in r²SCAN+rVV10 is typically 20 to 40% too narrow, by our tests, and can be under half the real one."]}, "run_times": {"this_property": ["Our DFT code, r²SCAN+rVV10 single point with density of states, 2 runs (45 atoms, 45 k-points, 180-point k-mesh for the density of states): 9.2 to 32 min each on 16 vCPUs.", "Of these, the runs added for the analysis of the shells (methods run: r²SCAN+rVV10) used 8.6 vCPU-hours.", "Of these, the runs added for the analysis of the band edges (methods run: r²SCAN+rVV10) used 2.4 vCPU-hours.", "A calculation may also rest on runs that weren't added for it."]}}